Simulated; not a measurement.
{"formula": "C5H4NBr3", "space_group": "C2/m", "property": "orbital make-up of the electronic states", "method": {"name": "r²SCAN+rVV10, with Löwdin's projections of the states", "program": "our DFT code", "known_error": "In our tests on 61 crystals, our DFT code and VASP agreed within 0.05 eV on a centre and 1 point on a share nine times in ten, but another choice of orbitals often changes a share by 10 to 60% of itself, and typically moves a centre by 0.1 eV, or by 0.3 for an early metal's d and 0.7 for a metal's p."}, "notes": ["Our DFT code projects the states on free atoms' orbitals, made orthogonal by Löwdin's method, and our own script averages over energy, so counts and shares are approximate.", "A shell's centre is the mean energy of the middle 80% of its filled states, over all its element's atoms, and its marks are the means around their 10% and 90% points. Its count includes its share of the bonds, so a formally empty shell has one too.", "Energies are from the valence-band top, and states are counted down to −12 eV. A shell may have gaps between its marks, so its centre is a mean and needn't be a level. Weight in a distant band can pull a mark far out, and the centre too.", "The shares of the highest filled and the lowest empty state are means over any states that are degenerate with them. Those within 0.3 eV can differ, since a flatter band nearby can outweigh that state.", "The rest of the states lies in shells that aren't named, such as most elements' outer s, or in no orbital, as between the atoms.", "These states are calculated without spin–orbit coupling, which would split Br 4p.", "The remaining notes are on the crystal's structure and ground state.", "In a crystal of molecules, the gap in r²SCAN+rVV10 was typically 35 to 45% narrower than by G₀W₀ in our tests."], "caution": "Some of these results are doubtful; see the notes after them.", "structure": {"cell": {"a": 11.557, "b": 6.755, "c": 10.412, "beta": 93.87}, "sites": [["C", "4i", 0.0902, 0, 0.258], ["C", "4i", 0.1416, 0, 0.1419], ["C", "4i", 0.1587, 0, 0.3721], ["C", "4i", 0.2621, 0, 0.1434], ["C", "4i", 0.3285, 0, 0.2585], ["H", "4i", 0.0905, 0, 0.051], ["H", "4i", 0.1255, 0, 0.4667], ["H", "4i", 0.3213, 0, 0.4576], ["H", "4i", 0.4227, 0, 0.2678], ["N", "4i", 0.2737, 0, 0.3679], ["Br", "4i", 0.0722, 0, 0.7352], ["Br", "4i", 0.3335, 0, 0.9863], ["Br", "4i", 0.3606, 0, 0.6612]], "relaxed_in": "r²SCAN+rVV10", "starting_structure": "a measured one from the Crystallography Open Database"}, "values": {"filled_shells": {"C 2p": {"electrons_per_atom": 2.5, "centre_eV": -5.79, "lower_mark_eV": -9.5, "upper_mark_eV": -2.1}, "H 1s": {"electrons_per_atom": 0.6, "centre_eV": -6.86, "lower_mark_eV": -9.6, "upper_mark_eV": -4.6}, "N 2p": {"electrons_per_atom": 3.2, "centre_eV": -7.09, "lower_mark_eV": -10.6, "upper_mark_eV": -3.4}, "Br 4p": {"electrons_per_atom": 5.2, "centre_eV": -1.96, "lower_mark_eV": -5.3, "upper_mark_eV": -0.4}}, "shares_within_0.3_eV_of_the_valence_band_top_percent": {"Br 4p": 85, "C 2p": 13, "N 2p": 1, "the rest": 1}, "shares_within_0.3_eV_of_the_conduction_band_bottom_percent": {"C 2p": 71, "N 2p": 22, "Br 4p": 2, "the rest": 5}, "shares_of_the_highest_filled_state_percent": {"Br 4p": 80, "C 2p": 18, "N 2p": 1, "the rest": 1}, "shares_of_the_lowest_empty_state_percent": {"C 2p": 71, "N 2p": 22, "Br 4p": 1, "the rest": 6}}, "ground_state": {"method": "r²SCAN+rVV10", "program": "our DFT code", "energy_above_hull_meV_per_atom": 248, "magnetic_order": "none"}, "notes_on_the_results": {"notes": ["What a shell has below the lowest energy that is counted, as in the 2s bands of N, O and F, is left out, so its count can be short. That limit may run through a band here, so the marks and centres of N 2p may depend on it."]}, "run_times": {"this_property": ["Our DFT code, r²SCAN+rVV10 single point with density of states (26 atoms, 75 k-points, 600-point k-mesh for the density of states): 58 s on 16 vCPUs (AMD EPYC)."]}}